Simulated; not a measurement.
{"formula": "NaIO4", "space_group": "I4_1/a", "property": "relaxed structure and ground state", "method": {"name": "RPBE", "program": "dft", "in_general": "The crystal is relaxed with density functional theory in a plane-wave PAW code, using RPBE, a GGA functional, with spin. DFT starts from a learned potential's guess (PET-MAD or PET-OMat) where that lies near the starting structure, and from the starting structure too where the guess goes far. A few collinear magnetic orders are tried wherever a moment survives, and the relaxation keeps the starting symmetry unless such an order lowers it. All this is at 0 K, for perfectly ordered crystals, without zero-point energy, spin–orbit coupling, a Hubbard U or long-range dispersion forces."}, "values": {"volume_Å3_per_atom": 16.91, "density_g_per_cm3": 3.5, "formation_energy_eV_per_atom": -0.482, "band_gap_eV": 2.09, "least_direct_gap_eV": 2.16, "magnetic_order": "none"}, "structure": {"origin_choice": 2, "cell": {"a": 5.56, "c": 13.127}, "sites": [["Na", "4a", 0, 0.25, 0.125], ["I", "4b", 0, 0.25, 0.625], ["O", "16f", 0.142, 0.0172, 0.6998]], "relaxed_in": "RPBE", "starting_structure": "a measured one from the Crystallography Open Database", "before_relaxation": {"space_group": "I4_1/a", "origin_choice": 2, "cell": {"a": 5.337, "c": 11.947}, "sites": [["Na", "4a", 0, 0.25, 0.125], ["I", "4b", 0, 0.25, 0.625], ["O", "16f", 0.1501, 0.0159, 0.7056]]}}, "measured": ["Measured at an unlisted temperature: a = 5.337 Å and c = 11.947 Å (Kálmán and Cruickshank, Acta Crystallographica B 26, 1782, 1970; COD 2106357). The relaxed volume is 19.2% larger. In the measured cell, the relaxed fractional coordinates put every atom within 0.09 Å of its measured place."], "notes_on_the_results": {"notes": ["Relaxed NaIO₄: space group I4_1/a, 12 atoms in the primitive cell, 16.91 Å³ per atom, 3.50 g/cm³", "Neighbours: Na has 8 O (4 at 2.67 and 4 at 2.85 Å) [NaO₈ triangular dodecahedron]. I has 4 O at 1.81 Å [IO₄ tetrahedron, angles 107 to 114°]. O has 1 I at 1.81 Å and 2 Na at 2.67 and 2.85 Å.", "Formation energy: −0.482 eV per atom, from bcc Na (space group Im-3m), solid I₂ (space group Cmce) and O₂ molecules.", "Magnetism: no moments survive from a start with parallel spins.", "Band gap (RPBE): 2.09 eV, indirect, from a point near k = (0.18, 0.35, 0) to Γ. The least direct gap is 2.16 eV, at Γ. Here k is in the reciprocal axes of the conventional cell."]}, "run_times": {"this_calculation": ["RPBE single point (12 atoms, 75 k-points, spin-polarised): 4 s on 4 vCPUs (AMD EPYC).", "RPBE relaxation, 2 runs (12 atoms): 7 s (4×4×4 k-mesh, 3 steps) and 25 s (75 k-points, 14 steps) on 4 vCPUs (AMD EPYC).", "RPBE relaxation (12 atoms, 200 k-points, 2 steps): 7 s on 16 vCPUs (Intel Xeon).", "RPBE single point with band energies, 2 runs (12 atoms, 4×4×4 k-mesh): 3 s (bands at 13 k-points) and 5 s (bands at 45 k-points) on 4 vCPUs (AMD EPYC).", "Together these used 4.8 vCPU-minutes."]}}